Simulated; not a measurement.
{"material": "amorphous SiO₂/largely crystalline HfO₂ with an oxide layer of 75% Ho and 25% Ce", "family": "dipole layers between amorphous silica and largely crystalline hafnia", "design": {"dopant": "Ho", "codopant": "Ce", "share": 25}, "added_cations_1e14_per_cm2": {"Ce": 1.81, "Ho": 5.44}, "method": "Learned potentials made this structure. NEP89 quenched the two films, and PET-MAD relaxed them, and then, with every mass set to 25 u, melted the middle of the stack at 5000 K, held it at 3200 K for 4.5 ps, cooled it to 1400 K in 9 ps and then to 100 K, and relaxed it. r²SCAN in our DFT code at 500 eV (PAW, Γ point, dipole correction) then relaxed it for up to 12 steps, towards 0.12 eV/Å. Atoms tagged 0 stayed where the potentials put them, and those tagged 2 moved as one body. The undoped stacks' and crystalline oxides' values were calculated beforehand in our DFT code, with the same PAW files. A threshold shift is the vacuum step of a blank, which is the same stack with a layer of HfO₂, less this stack's. The learned potential is poor for open 4f shells, so it melted Y in place of Ho, and only the DFT relaxation tells the two apart. There Ho is trivalent, with its 4f electrons held in the core, so their levels are left out of the gap.", "check_against_measurements": "This method missed its check: for six elements, differences between mean shifts were 0.32 V off, where 0.25 was allowed and predicting no change gives 0.44. That supports a large change's direction, and not its size. The other quantities are unchecked. No measured shift was compared for Ce. No measured shift was compared for Ho.", "limits": "There is no silicon channel, gate metal or fixed charge, and the layer was put at the interface by hand. The potentials have no explicit long-range electrostatics. PET-MAD's energies favour large dipoles more than r²SCAN's do, so it probably exaggerates differences between layers. The slab's free faces can set its gap. The melt's height is fixed by an assumed volume for each oxide, which the added thickness mostly repeats.", "note": "This is one small glass. Its step scatters from glass to glass by 0.6 to 1.2 V, depending on the layer, so only the mean of many is a prediction. A state's shares are as our DFT code divides it among the atoms, and another division would give other shares.", "caution": "Some of these results are doubtful; see the notes after them.", "zero_of_the_shifts": "The blank only adds HfO₂ to HfO₂, which should shift nothing, yet its vacuum step lies 0.26 ± 0.05 V from that of the stack with no layer, for an unknown cause. So the zero of these shifts is unsure by about that much, and those from the blank were mostly more negative than the measured ones.", "threshold_shift_of_all_cells_V": {"mean": -0.411, "standard_error": 0.067, "cells": 126, "mean_from_the_stack_with_no_layer": -0.133}, "r2SCAN": {"vacuum_step_hafnia_less_silica_eV": -0.312, "slab_gap_eV": 1.671, "highest_filled_state_shares": {"O": 0.95, "Si": 0.0, "Hf": 0.05, "Ho": 0.0, "Ce": 0.0}, "lowest_empty_state_shares": {"O": 0.05, "Si": 0.0, "Hf": 0.0, "Ho": 0.0, "Ce": 0.94}, "threshold_shift_V": -1.362, "largest_force_left_eV_per_angstrom": 0.085, "dopants": {"Ce": {"effective_coordination_number": 4.07, "oxygen_bond_angstrom": 2.156, "share_of_its_oxygens_on_Si": 0.22, "share_of_its_oxygens_on_Hf": 0.56}, "Ho": {"effective_coordination_number": 6.09, "oxygen_bond_angstrom": 2.275, "share_of_its_oxygens_on_Si": 0.4, "share_of_its_oxygens_on_Hf": 0.56}}, "Si_O_Si_bridges": 43, "oxygens_on_one_Si": 10, "O_O_bonds": 0}, "structure_from_the_learned_potentials": {"cell_angstrom": [10.5, 10.5, 30.0], "elements": "O O O Si O O O Si Si Si O O O O Si O O O O O O O O O O Si Si O O O Si Si O Si O O Si O O O Si Si Si O Si O O Si O O O O O O O O Si O Si O O Si Si O Si O Si Si O Si O O O Hf O O Hf O O Hf O O O Hf O O Hf Hf Hf O O Hf Hf O O O Hf Hf O O O O O O O Hf O Hf Hf Hf O O O O O O O Hf O O Hf O O Hf O Hf O O O Hf Hf O Hf O O O O O O O O Hf Hf O O Ho O O Ce Ce Ho O O O O Ho Ho Ho O O Ho O O O O", "tags": "100111011010110110000010100110101110001000001010011100100010110000110111221221111112122221112211212222122111121212221111221121111111212112222121111111111111111111111", "positions_angstrom": [[6.338, 0.298, 12.404], [8.244, 7.063, 5.484], [1.873, 1.411, 7.303], [2.087, 4.476, 11.077], [0.482, 4.723, 15.082], [2.18, 5.965, 10.428], [1.326, 9.439, 7.572], [6.557, 4.831, 10.857], [10.177, 2.942, 9.896], [7.905, 9.722, 8.779], [8.529, 2.49, 13.731], [9.821, 8.393, 6.762], [6.42, 8.17, 12.156], [0.844, 6.886, 13.528], [4.308, 3.884, 6.692], [1.729, 9.328, 12.638], [5.897, 3.481, 10.229], [9.495, 9.501, 9.109], [7.973, 9.884, 5.569], [5.726, 4.216, 5.969], [7.394, 2.097, 5.836], [3.8, 10.243, 7.797], [3.293, 3.873, 15.113], [7.485, 3.846, 7.886], [7.318, 5.704, 9.733], [7.238, 3.66, 6.273], [0.405, 1.994, 7.052], [1.92, 4.654, 12.684], [7.618, 8.867, 16.587], [1.698, 5.361, 8.039], [4.812, 0.552, 12.928], [2.68, 9.256, 8.42], [3.57, 3.835, 10.922], [2.846, 9.484, 11.488], [9.373, 2.414, 11.229], [7.784, 0.582, 7.899], [1.443, 4.853, 6.509], [3.001, 4.612, 5.998], [4.556, 0.473, 17.197], [8.394, 4.509, 5.494], [8.338, 4.94, 8.744], [3.43, 1.327, 7.693], [1.965, 6.646, 8.978], [0.536, 7.417, 9.035], [7.202, 9.569, 11.779], [4.382, 4.26, 8.296], [9.464, 4.359, 9.688], [0.031, 8.687, 8.165], [7.431, 8.528, 7.741], [2.311, 9.588, 9.965], [3.798, 0.272, 11.683], [7.096, 9.742, 10.149], [0.649, 3.451, 6.416], [0.347, 5.81, 5.705], [8.664, 9.441, 12.369], [4.195, 2.248, 6.605], [9.213, 5.822, 6.02], [9.158, 5.789, 7.647], [8.831, 3.417, 12.447], [9.852, 1.128, 6.172], [4.592, 6.796, 13.65], [0.608, 5.275, 13.597], [8.248, 0.815, 6.345], [3.086, 7.684, 8.36], [8.273, 8.459, 6.326], [10.147, 2.132, 8.448], [5.088, 7.302, 12.189], [4.406, 3.321, 9.623], [3.798, 1.894, 9.165], [8.151, 1.587, 15.017], [3.811, 8.124, 11.6], [5.421, 5.841, 11.466], [9.208, 1.019, 22.24], [5.285, 9.856, 22.941], [8.365, 2.361, 19.772], [4.011, 2.713, 24.139], [5.484, 6.176, 22.628], [0.843, 9.152, 20.474], [9.542, 7.873, 21.856], [4.289, 1.69, 18.909], [5.762, 1.942, 20.153], [3.018, 3.0, 19.797], [6.599, 1.128, 15.191], [2.904, 7.739, 23.885], [9.457, 7.378, 15.425], [1.116, 4.389, 22.445], [5.378, 2.643, 22.598], [7.838, 0.976, 23.776], [0.447, 6.385, 22.428], [5.415, 2.999, 17.701], [8.993, 9.776, 20.352], [7.491, 0.556, 20.364], [2.664, 4.392, 23.748], [3.465, 9.694, 24.334], [9.039, 3.885, 21.963], [7.122, 6.95, 21.574], [0.046, 2.587, 22.705], [2.682, 8.496, 20.298], [6.084, 8.125, 23.43], [6.933, 5.964, 24.126], [3.871, 4.296, 22.103], [6.399, 4.362, 22.221], [3.887, 8.578, 16.212], [8.798, 9.497, 23.739], [1.21, 8.334, 22.976], [7.349, 2.77, 18.082], [0.32, 2.488, 20.676], [6.146, 7.617, 19.881], [9.542, 4.105, 19.888], [8.059, 7.598, 23.3], [2.042, 8.086, 18.299], [9.207, 2.646, 24.258], [7.95, 7.59, 19.077], [1.533, 2.722, 24.31], [1.635, 6.148, 24.189], [1.188, 0.73, 22.77], [10.045, 8.832, 17.823], [3.261, 4.995, 20.243], [10.137, 5.933, 20.508], [8.067, 4.577, 18.472], [10.296, 9.826, 22.177], [3.938, 7.766, 22.227], [10.043, 6.375, 17.939], [9.024, 10.397, 17.181], [6.222, 0.033, 24.516], [0.576, 7.438, 16.602], [4.972, 6.004, 20.451], [0.286, 0.771, 17.789], [6.115, 9.443, 20.823], [9.832, 7.84, 19.663], [1.277, 1.966, 19.048], [1.211, 9.121, 15.516], [7.97, 4.29, 23.624], [4.333, 8.334, 19.161], [6.502, 0.915, 22.212], [2.12, 6.585, 20.792], [4.444, 9.958, 14.088], [6.732, 2.729, 24.106], [9.363, 6.022, 23.636], [3.888, 0.917, 22.262], [4.089, 6.004, 24.147], [3.804, 7.082, 17.555], [2.764, 1.112, 23.909], [5.839, 6.848, 17.699], [4.576, 2.055, 13.453], [2.377, 10.19, 17.182], [9.118, 0.239, 15.127], [8.483, 2.276, 16.479], [4.537, 4.377, 13.525], [7.972, 6.713, 17.022], [1.822, 4.26, 16.686], [2.621, 2.137, 17.29], [0.458, 3.702, 18.434], [7.418, 0.537, 18.283], [7.456, 4.23, 12.054], [4.66, 2.302, 15.781], [5.759, 9.683, 15.942], [10.152, 8.889, 13.769], [2.336, 6.525, 16.098], [9.88, 4.62, 12.712], [2.853, 8.091, 14.275], [1.175, 3.354, 10.351], [5.91, 4.08, 14.849], [3.19, 5.283, 18.264], [2.76, 0.283, 19.347]]}, "structure_after_r2SCAN": {"cell_angstrom": [10.5, 10.5, 30.0], "elements": "O O O Si O O O Si Si Si O O O O Si O O O O O O O O O O Si Si O O O Si Si O Si O O Si O O O Si Si Si O Si O O Si O O O O O O O O Si O Si O O Si Si O Si O Si Si O Si O O O Hf O O Hf O O Hf O O O Hf O O Hf Hf Hf O O Hf Hf O O O Hf Hf O O O O O O O Hf O Hf Hf Hf O O O O O O O Hf O O Hf O O Hf O Hf O O O Hf Hf O Hf O O O O O O O O Hf Hf O O Ho O O Ce Ce Ho O O O O Ho Ho Ho O O Ho O O O O", "tags": "100111011010110110000010100110101110001000001010011100100010110000110111221221111112122221112211212222122111121212221111221121111111212112222121111111111111111111111", "positions_angstrom": [[6.495, 0.195, 12.421], [8.244, 7.063, 5.484], [1.873, 1.411, 7.303], [2.115, 4.463, 11.063], [0.591, 4.83, 15.138], [2.19, 5.957, 10.425], [1.326, 9.439, 7.572], [6.596, 4.771, 10.867], [10.199, 2.94, 9.891], [7.905, 9.722, 8.779], [8.607, 2.419, 13.736], [9.821, 8.393, 6.762], [6.496, 8.075, 12.102], [0.992, 6.85, 13.459], [4.308, 3.884, 6.692], [1.839, 9.329, 12.637], [5.928, 3.434, 10.216], [9.495, 9.501, 9.109], [7.973, 9.884, 5.569], [5.726, 4.216, 5.969], [7.394, 2.097, 5.836], [3.8, 10.243, 7.797], [3.267, 3.556, 15.032], [7.485, 3.846, 7.886], [7.326, 5.685, 9.747], [7.238, 3.66, 6.273], [0.405, 1.994, 7.052], [1.95, 4.588, 12.674], [7.774, 8.696, 16.457], [1.698, 5.361, 8.039], [4.958, 0.47, 12.888], [2.68, 9.256, 8.42], [3.597, 3.831, 10.91], [2.946, 9.439, 11.48], [9.44, 2.399, 11.236], [7.784, 0.582, 7.899], [1.443, 4.853, 6.509], [3.001, 4.612, 5.998], [4.728, 0.273, 17.103], [8.394, 4.509, 5.494], [8.338, 4.94, 8.744], [3.43, 1.327, 7.693], [1.965, 6.646, 8.978], [0.536, 7.417, 9.035], [7.308, 9.463, 11.758], [4.382, 4.26, 8.296], [9.466, 4.347, 9.679], [0.031, 8.687, 8.165], [7.431, 8.528, 7.741], [2.351, 9.557, 9.977], [3.97, 0.173, 11.619], [7.107, 9.701, 10.145], [0.649, 3.451, 6.416], [0.347, 5.81, 5.705], [8.787, 9.288, 12.286], [4.195, 2.248, 6.605], [9.213, 5.822, 6.02], [9.158, 5.789, 7.647], [8.89, 3.373, 12.473], [9.852, 1.128, 6.172], [4.731, 6.718, 13.657], [0.683, 5.261, 13.603], [8.248, 0.815, 6.345], [3.086, 7.684, 8.36], [8.273, 8.459, 6.326], [10.147, 2.132, 8.448], [5.165, 7.215, 12.183], [4.431, 3.31, 9.619], [3.798, 1.894, 9.165], [8.272, 1.437, 14.987], [3.858, 8.037, 11.639], [5.442, 5.756, 11.456], [9.455, 0.779, 22.12], [5.532, 9.615, 22.821], [8.638, 2.089, 19.697], [4.258, 2.473, 24.018], [5.731, 5.936, 22.508], [1.069, 8.89, 20.344], [9.783, 7.624, 21.732], [4.492, 1.455, 18.815], [6.073, 1.733, 19.944], [3.235, 2.767, 19.693], [6.726, 0.963, 15.13], [3.151, 7.498, 23.765], [9.598, 7.274, 15.251], [1.363, 4.149, 22.325], [5.625, 2.403, 22.478], [8.085, 0.736, 23.656], [0.693, 6.145, 22.308], [5.564, 2.786, 17.6], [9.232, 9.505, 20.232], [7.771, 0.306, 20.272], [2.911, 4.152, 23.628], [3.712, 9.453, 24.213], [9.284, 3.654, 21.848], [7.349, 6.722, 21.442], [0.292, 2.347, 22.585], [2.92, 8.281, 20.158], [6.33, 7.884, 23.31], [7.18, 5.723, 24.005], [4.117, 4.056, 21.982], [6.645, 4.121, 22.101], [4.053, 8.434, 16.12], [9.045, 9.257, 23.618], [1.456, 8.094, 22.855], [7.48, 2.538, 18.103], [0.573, 2.255, 20.57], [6.379, 7.379, 19.772], [9.754, 3.867, 19.781], [8.306, 7.358, 23.18], [2.242, 7.868, 18.158], [9.454, 2.406, 24.138], [8.175, 7.322, 18.952], [1.78, 2.482, 24.19], [1.881, 5.907, 24.069], [1.435, 0.49, 22.65], [10.176, 8.532, 17.65], [3.495, 4.772, 20.133], [10.398, 5.69, 20.362], [8.243, 4.327, 18.443], [10.542, 9.586, 22.056], [4.184, 7.526, 22.106], [10.286, 6.106, 17.748], [9.225, 10.17, 17.078], [6.468, -0.207, 24.396], [0.763, 7.165, 16.385], [5.218, 5.748, 20.309], [0.508, 0.477, 17.698], [6.341, 9.197, 20.706], [10.084, 7.591, 19.528], [1.485, 1.722, 18.934], [1.374, 8.949, 15.445], [8.217, 4.049, 23.503], [4.559, 8.069, 19.023], [6.748, 0.674, 22.091], [2.37, 6.356, 20.677], [4.546, 9.889, 14.049], [6.978, 2.488, 23.986], [9.61, 5.782, 23.516], [4.134, 0.676, 22.142], [4.336, 5.764, 24.027], [4.015, 6.869, 17.396], [3.01, 0.872, 23.789], [6.046, 6.636, 17.488], [4.737, 1.98, 13.367], [2.569, 9.951, 17.106], [9.277, 0.107, 15.015], [8.61, 2.088, 16.452], [4.512, 4.289, 13.55], [8.178, 6.568, 16.884], [1.977, 4.102, 16.663], [2.814, 1.918, 17.22], [0.644, 3.433, 18.311], [7.65, 0.28, 18.202], [7.518, 4.172, 12.042], [4.766, 2.117, 15.712], [5.909, 9.52, 15.86], [10.304, 8.83, 13.705], [2.605, 6.333, 15.915], [9.919, 4.588, 12.784], [3.004, 8.038, 14.202], [1.203, 3.364, 10.31], [5.882, 3.986, 14.866], [3.358, 5.09, 18.149], [2.99, 0.01, 19.263]]}, "notes_on_the_results": {"known_limit": "Where our DFT code holds a lanthanide's 4f shell in the core, it uses pslibrary's PAW files with an added f projector. That projector was set by agreement with VASP, so a repeat in VASP isn't wholly independent. "}, "run_times": ["melt and quench of 2 cells with the learned potential PET-MAD, 64 runs (165 atoms): 2,097 to 5,542 s each on 4 vCPUs (AMD EPYC, Intel Xeon).", "r²SCAN relaxation in our DFT code, 128 runs (165 atoms): 341 to 6,477 s each on 16 vCPUs (AMD EPYC, Intel Xeon).", "HSE06 single point in our DFT code, 4 runs (165 atoms): 601 to 777 s each on 16 vCPUs (AMD EPYC)."]}